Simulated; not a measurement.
{"formula": "Sr2SeBr2", "space_group": "R-3m", "property": "spin–orbit splittings at the band edges", "method": {"name": "r²SCAN with spin–orbit coupling", "program": "dft", "known_error": "In our tests on 11 semiconductors with no atom heavier than tellurium, r²SCAN's split-off energies were typically 5% under the measured ones (in Carrier and Wei, arXiv:cond-mat/0403409), while its gaps are usually too narrow, and its spin splittings have had only one test against measurement (Sakano et al., arXiv:1205.3005)."}, "notes": ["The bands, and so the gap, were made self-consistent with spin–orbit coupling, with no atom moved.", "The crystal has an inversion, which with time reversal keeps every level twofold, so no band's spins are split.", "Coordinates of k are in the reciprocal axes of the conventional cell.", "The remaining notes are on the crystal's structure and ground state.", "The gap in r²SCAN+rVV10 is typically 20 to 30% too narrow, by our tests."], "structure": {"cell": {"a": 4.47, "c": 29.426}, "sites": [["Sr", "6c", 0, 0, 0.3942], ["Se", "3a", 0, 0, 0], ["Br", "6c", 0, 0, 0.2183]], "relaxed_in": "r²SCAN+rVV10", "starting_structure": "a calculated one from the Alexandria database"}, "values": {"r²SCAN_gap_without_the_coupling_eV": 3.88, "r²SCAN_gap_with_the_coupling_eV": 3.75, "valence_top_at": "Γ", "conduction_bottom_at": "zone-boundary point k = (0, 0.5, 1)", "valence_split_off_energy_eV": 0.37, "valence_spin_splitting_meV": 0, "valence_spin_splitting_coefficient_α_eV_Å": 0, "conduction_spin_splitting_meV": 0, "conduction_spin_splitting_coefficient_α_eV_Å": 0}, "ground_state": {"method": "r²SCAN+rVV10", "program": "dft", "energy_above_hull_meV_per_atom": 41, "magnetic_order": "none"}, "notes_on_the_results": {"notes": ["Without the coupling, the valence edge at Γ has three levels within 78 meV. With it, the second pair of levels there lies 49 meV lower than the first, and the third 404 meV lower. That fits one threefold level which the crystal field has split, with a split-off energy of 374 meV, though the levels' orbitals weren't examined.", "Without the coupling, the conduction edge isn't a threefold level that lies clear of the other bands, so it gets no split-off energy."]}, "run_times": {"this_property": ["r²SCAN single point, 2 runs (5 atoms): 4 s (50 k-points) and 7 s (338 k-points) on 4 vCPUs (AMD EPYC).", "r²SCAN single point with band energies, 2 runs (5 atoms, 50 k-points): 5 s (bands at 13 k-points) and 6 s (bands at 49 k-points) on 4 vCPUs (AMD EPYC).", "r²SCAN+SOC single point with band energies (5 atoms, 50 k-points, with a search for the band edges over many further k-points): 7 s on 16 vCPUs (AMD EPYC).", "Together these used 3.3 vCPU-minutes."]}}